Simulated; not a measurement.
{"formula": "C10H16N2S2", "space_group": "C2/c", "property": "effective masses", "method": {"name": "r²SCAN+rVV10 without spin–orbit coupling or phonons, as the bare bands' conductivity masses, averaged over each edge's carriers at 300 K", "program": "The DFT code and BoltzTraP2 26.3.1"}, "notes": ["A carrier's mass is the harmonic mean over directions.", "The distance to the next band is the least at one k-point, among the states within 0.1 eV of the edge.", "Coordinates of k are in the reciprocal axes of the conventional cell.", "The remaining notes are on the crystal's structure and ground state.", "In a crystal of molecules, the gap in r²SCAN+rVV10 was typically 35 to 45% narrower than by G₀W₀ in our tests."], "values": {"electron_mass_mₑ": 4.0, "electron_masses_by_direction_mₑ": {"along c": 2.1, "along b": 5.5, "normal to the bc plane": 11}, "electron_density_of_states_mass_mₑ": 5.7, "effective_density_of_conduction_states_at_300_K_per_cm3": 3.4e+20, "conduction_bottom_at": "zone-boundary point k = (1, 0, 0)", "distance_to_the_next_conduction_band_eV": 0.07, "hole_mass_mₑ": 8.7, "hole_masses_by_direction_mₑ": {"at 10° from the normal to the bc plane": 4.0, "along b": 17, "at 10° from c": 31}, "hole_density_of_states_mass_mₑ": 10, "effective_density_of_valence_states_at_300_K_per_cm3": 8.5e+20, "valence_top_at": "Γ", "distance_to_the_next_valence_band_eV": 0.0}, "structure": {"cell": {"a": 20.591, "b": 5.539, "c": 10.918, "beta": 122.15}, "sites": [["C", "8f", 0.0394, 0.2338, 0.3207], ["C", "8f", 0.0549, 0.4548, 0.4182], ["C", "8f", 0.1036, 0.2328, 0.2918], ["C", "8f", 0.1326, 0.4465, 0.9547], ["C", "8f", 0.2215, 0.4678, 0.3703], ["H", "8f", 0.0105, 0.4076, 0.863], ["H", "8f", 0.0433, 0.0668, 0.3782], ["H", "8f", 0.0559, 0.4029, 0.5154], ["H", "8f", 0.1309, 0.2556, 0.9284], ["H", "8f", 0.1781, 0.471, 0.0684], ["H", "8f", 0.2156, 0.3583, 0.8179], ["H", "8f", 0.2331, 0.326, 0.3154], ["H", "8f", 0.2314, 0.0185, 0.5167], ["N", "8f", 0.1516, 0.4124, 0.365], ["S", "8f", 0.1123, 0.0319, 0.1872]], "relaxed_in": "r²SCAN+rVV10", "starting_structure": "a measured one from the Crystallography Open Database"}, "ground_state": {"method": "r²SCAN+rVV10", "program": "dft", "energy_above_hull_meV_per_atom": 121, "magnetic_order": "none"}, "notes_on_the_results": {"notes": ["The remaining notes are on the crystal's structure and ground state.", "Its volume ends 6% smaller than in the measured structure from which it began. The calculation leaves out thermal and zero-point expansion."], "on_the_method": {"known_error": "We have no test on crystals of molecules or on bands as narrow as its electrons' and holes', whose masses depend strongly on the functional, and whose real carriers often hop as small polarons."}}, "run_times": {"this_property": ["r²SCAN+rVV10 single point with band energies, 5 runs (60 atoms, 24 k-points): from 10 s (bands at 39 k-points) to 52 s (bands at 247 k-points) on 16 vCPUs, summing to 3.0 min.", "BoltzTraP2, band interpolation and Boltzmann transport (60 atoms, 11 bands, 523 irreducible k-points): 7 s on 4 vCPUs (Intel Xeon).", "Together these used 48 vCPU-minutes."]}}